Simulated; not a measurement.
{"formula": "BaZn2(BO3)2", "space_group": "P-1", "property": "phonon spectrum", "method": {"name": "harmonic phonons by finite displacements in r²SCAN", "program": "The DFT code for the forces and phonopy 4.13 for the interpolation, with our own scripts for the force constants and sums", "known_error": "In our tests of r²SCAN on insulators without moments, the highest optical frequency at Γ, without any longitudinal shift, was typically 1.3% from the measured one (91 crystals) and the entropy at 298 K 1.2% (62), with nine in ten within about 6 and 4%, but one soft polar mode was 30% too low."}, "notes": ["The force constants are from frozen waves at 8 distinct wavevectors, on a superlattice that is at least 9 Å across.", "The LO–TO splitting is from Born charges and ε∞ found by perturbation theory with r²SCAN.", "The optical frequencies at Γ are without the shift of the longitudinal modes.", "The sums over the modes are given whether or not the crystal survives to each temperature, and leave out anharmonicity and thermal expansion.", "An instability between the calculated wavevectors could be missed, as could a weak one to a uniform strain.", "The Debye temperature is that of a Debye spectrum with the same mean frequency, and can lie far from the usual one, which rests on the sound waves.", "The dispersion's lines are in the reciprocal axes of the conventional cell, and run from Γ up to the wave that doubles the primitive cell. A point with * is interpolated, which is least sure for the lowest branches, and can make a real mode imaginary. At ζ = 0 the longitudinal modes have their shift for that direction. On a superlattice under 10 Å across, a low mode with * can be off by half or more, as one was in our test of HfVGe.", "Wavevectors q are in the reciprocal axes of the conventional cell.", "The remaining notes are on the crystal's structure and ground state.", "The gap in r²SCAN is typically 20 to 30% too narrow, by our tests."], "caution": "Some of these results are doubtful; see the notes after them.", "values": {"has_imaginary_modes": null, "highest_frequency_cm-1": 1412, "optical_frequencies_at_gamma_cm-1": [54, 69, 88, 118, 119, 139, 145, 169, 170, 175, 272, 290, 294, 348, 367, 370, 382, 425, 599, 605, 654, 669, 732, 756, 943, 958, 1187, 1196, 1288, 1299], "highest_longitudinal_frequency_at_gamma_cm-1": 1412, "frequencies_at_zone_boundary_cm-1": {"q = (0, 1/2, 1/2)": [13, 58, 79, 84, 92, 111, 114, 121, 134, 169, 176, 210, 213, 282, 304, 306, 338, 371, 375, 408, 416, 592, 595, 653, 662, 736, 751, 942, 958, 1188, 1226, 1353, 1354], "q = (0, 0, 1/2)": [23, 55, 60, 67, 71, 94, 105, 114, 129, 151, 162, 171, 198, 284, 286, 336, 342, 369, 380, 393, 430, 601, 603, 658, 667, 754, 758, 945, 958, 1193, 1205, 1287, 1301], "q = (1/2, 1/2, 0)": [30, 47, 66, 86, 95, 100, 131, 136, 157, 167, 170, 182, 195, 272, 296, 325, 341, 365, 373, 385, 406, 591, 599, 658, 666, 736, 751, 948, 956, 1209, 1288, 1305, 1311], "q = (1/2, 0, 1/2)": [42, 58, 74, 81, 93, 101, 112, 127, 137, 161, 176, 192, 223, 262, 290, 308, 353, 360, 377, 379, 424, 601, 608, 646, 669, 734, 752, 950, 954, 1190, 1217, 1326, 1392], "q = (0, 1/2, 0)": [43, 61, 64, 84, 92, 102, 120, 138, 142, 156, 177, 194, 215, 288, 299, 307, 338, 361, 382, 398, 424, 593, 595, 655, 658, 735, 752, 943, 956, 1192, 1223, 1352, 1371], "q = (1/2, 1/2, 1/2)": [47, 49, 74, 83, 93, 93, 114, 122, 159, 161, 162, 200, 207, 280, 293, 304, 355, 364, 373, 381, 405, 591, 599, 655, 671, 734, 754, 947, 955, 1204, 1289, 1302, 1319], "q = (1/2, 0, 0)": [50, 64, 77, 87, 100, 105, 128, 132, 146, 161, 171, 192, 198, 272, 285, 301, 362, 363, 373, 387, 417, 601, 607, 655, 662, 738, 749, 949, 954, 1200, 1213, 1342, 1364]}, "dispersion_cm-1": {"(ζ, 0, 0)": {"ζ = 0": [0, 0, 0, 69, 79, 96, 118, 121, 139, 145, 169, 175, 181, 274, 290, 318, 348, 370, 382, 401, 430, 599, 605, 659, 669, 739, 756, 945, 958, 1196, 1202, 1299, 1365], "ζ = 1/4*": [39, 58, 76, 91, 98, 103, 108, 122, 141, 154, 169, 177, 190, 272, 288, 315, 347, 368, 374, 394, 427, 601, 606, 656, 667, 739, 752, 947, 955, 1197, 1209, 1319, 1367], "ζ = 1/2": [50, 64, 77, 87, 100, 105, 128, 132, 146, 161, 171, 192, 198, 272, 285, 301, 362, 363, 373, 387, 417, 601, 607, 655, 662, 738, 749, 949, 954, 1200, 1213, 1342, 1364]}, "(0, ζ, 0)": {"ζ = 0": [0, 0, 0, 54, 69, 107, 118, 119, 139, 146, 169, 170, 175, 290, 292, 313, 348, 370, 382, 395, 432, 599, 605, 657, 669, 732, 756, 943, 958, 1196, 1196, 1299, 1401], "ζ = 1/4*": [31, 47, 66, 81, 101, 108, 118, 121, 125, 156, 167, 181, 193, 285, 300, 313, 342, 364, 383, 396, 427, 596, 600, 655, 664, 734, 754, 942, 958, 1188, 1216, 1320, 1391], "ζ = 1/2": [43, 61, 64, 84, 92, 102, 120, 138, 142, 156, 177, 194, 215, 288, 299, 307, 338, 361, 382, 398, 424, 593, 595, 655, 658, 735, 752, 943, 956, 1192, 1223, 1352, 1371]}, "(0, 0, ζ)": {"ζ = 0": [0, 0, 0, 65, 69, 98, 118, 126, 139, 164, 169, 175, 175, 278, 290, 328, 348, 370, 382, 393, 430, 599, 605, 655, 669, 755, 756, 945, 958, 1196, 1202, 1290, 1299], "ζ = 1/4*": [22, 34, 48, 60, 75, 93, 108, 126, 133, 151, 170, 172, 190, 281, 289, 331, 345, 370, 381, 393, 430, 600, 604, 656, 668, 754, 757, 945, 958, 1194, 1204, 1288, 1300], "ζ = 1/2": [23, 55, 60, 67, 71, 94, 105, 114, 129, 151, 162, 171, 198, 284, 286, 336, 342, 369, 380, 393, 430, 601, 603, 658, 667, 754, 758, 945, 958, 1193, 1205, 1287, 1301]}}, "density_of_states": {"bin_width_cm-1": 100, "percent_of_modes": [16, 21, 8, 15, 3, 4, 8, 6, 0, 6, 0, 3, 4, 6, 0]}, "mean_frequency_cm-1": 465, "mean_frequency_by_element_cm-1": {"Ba": 92, "Zn": 185, "B": 895, "O": 477}, "debye_temperature_of_the_mean_frequency_K": 891, "widest_gap_cm-1": 223, "branch_groups": [{"branches": 13, "range_cm-1": [0, 225], "kinetic_energy_percent": {"O": 39, "Zn": 35, "Ba": 23}}, {"branches": 8, "range_cm-1": [262, 444], "kinetic_energy_percent": {"O": 73, "Zn": 17}}, {"branches": 2, "range_cm-1": [590, 609], "kinetic_energy_percent": {"O": 85, "B": 12}}, {"branches": 2, "range_cm-1": [646, 674], "kinetic_energy_percent": {"O": 89}}, {"branches": 2, "range_cm-1": [732, 760], "kinetic_energy_percent": {"B": 75, "O": 25}}, {"branches": 2, "range_cm-1": [940, 959], "kinetic_energy_percent": {"O": 97}}, {"branches": 4, "range_cm-1": [1182, 1412], "kinetic_energy_percent": {"B": 71, "O": 29}}], "zero_point_energy_meV_per_atom": 86.4, "vibrational_free_energy_meV_per_atom": {"50 K": 86, "100 K": 83, "200 K": 72, "298 K": 53, "600 K": -36, "1000 K": -205}, "vibrational_entropy_J_per_K_mol_atoms": {"50 K": 2.6, "100 K": 7.2, "200 K": 15.0, "298 K": 21.1, "600 K": 34.7, "1000 K": 46.3}, "isochoric_heat_capacity_J_per_K_mol_atoms": {"50 K": 4.5, "100 K": 8.8, "200 K": 13.8, "298 K": 16.9, "600 K": 21.6, "1000 K": 23.5}, "isochoric_specific_heat_at_298_K_J_per_g_K": 0.483, "mean_on_site_force_constant_N_per_m": {"Ba": 91, "Zn": 192, "B": 614, "O": 320}, "rms_displacement_along_one_axis_at_298_K_Å": null, "rms_displacement_along_one_axis_at_0_K_Å": null, "rms_displacement_by_axis_at_298_K_Å": null}, "structure": {"cell": {"a": 4.964, "b": 5.14, "c": 6.901, "alpha": 86.95, "beta": 72.48, "gamma": 62.17}, "sites": [["Ba", "1a", 0, 0, 0], ["Zn", "2i", 0.439, 0.3073, 0.6414], ["B", "2i", 0.2578, 0.3154, 0.279], ["O", "2i", 0.0186, 0.5497, 0.2283], ["O", "2i", 0.3105, 0.032, 0.2489], ["O", "2i", 0.4819, 0.3506, 0.3439]], "relaxed_in": "r²SCAN", "starting_structure": "a calculated one from the Alexandria database"}, "ground_state": {"method": "r²SCAN", "program": "dft", "energy_above_hull_meV_per_atom": 38, "magnetic_order": "none"}, "notes_on_the_results": {"notes": ["The zone's boundary is listed only where a wave doubles the cell. The softest mode there has 46% of its kinetic energy on Ba, 32% on Zn and 20% on O.", "A mode at Γ or on the zone's boundary is too soft, beside the calculation's noise, to be sure of its frequency or that it's real, so the displacements are unsettled and may be far off, and the sums at 50 to 200 K are less sure than the rest.", "The remaining notes are on the crystal's structure and ground state.", "Another structure of this formula, a measured one (COD 1511004) in space group P2_12_12_1, lies 33 meV per atom below the crystal."]}, "run_times": {"this_property": ["r²SCAN single point, 37 runs (11 atoms, 96 k-points): 10 to 22 s each on 4 vCPUs, summing to 7.8 min.", "r²SCAN single point, 126 runs (22 atoms, 48 k-points): 4 to 17 s each on 16 vCPUs, summing to 16 min.", "r²SCAN DFPT permittivity and Born charges with their ground state (11 atoms, 75 k-points, further k-points of its own for the field's response): 8 s on 16 vCPUs (AMD EPYC).", "phonopy, phonon spectrum and thermal properties from given force constants (11 atoms): 12 s on 4 vCPUs (Intel Xeon).", "phonopy, phonon density of states from given force constants (11 atoms): 6 s on 4 vCPUs (Intel Xeon).", "phonopy, phonon dispersion from given force constants (11 atoms): 1 s on 4 vCPUs (Intel Xeon).", "Together these used 4.9 vCPU-hours."]}}